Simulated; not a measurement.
{"material": "amorphous SiO₂/largely crystalline HfO₂ with an oxide layer of 75% B and 25% La", "family": "dipole layers between amorphous silica and largely crystalline hafnia", "design": {"dopant": "B", "codopant": "La", "share": 25}, "added_cations_1e14_per_cm2": {"B": 5.44, "La": 1.81}, "method": "Learned potentials made this structure. NEP89 quenched the two films, and PET-MAD relaxed them, and then, with every mass set to 25 u, melted the middle of the stack at 5000 K, held it at 3200 K for 4.5 ps, cooled it to 1400 K in 9 ps and then to 100 K, and relaxed it. r²SCAN at 500 eV (PAW, Γ point, dipole correction) then relaxed it for up to 12 steps, towards 0.12 eV/Å. Atoms tagged 0 stayed where the potentials put them, and those tagged 2 moved as one body. The undoped stacks' and crystalline oxides' values were calculated beforehand in the DFT code, with the same PAW files. A threshold shift is the vacuum step of a blank, which is the same stack with a layer of HfO₂, less this stack's.", "check_against_measurements": "This method missed its check: for six elements, differences between mean shifts were 0.32 V off, where 0.25 was allowed and predicting no change gives 0.44. That supports a large change's direction, and not its size. The other quantities are unchecked.", "limits": "There is no silicon channel, gate metal or fixed charge, and the layer was put at the interface by hand. The potentials have no explicit long-range electrostatics. PET-MAD's energies favour large dipoles more than r²SCAN's do, so it probably exaggerates differences between layers. The slab's free faces can set its gap. The melt's height is fixed by an assumed volume for each oxide, which the added thickness mostly repeats.", "note": "This is one small glass. Its step scatters from glass to glass by 0.6 to 1.2 V, depending on the layer, so only the mean of many is a prediction. A state's shares are as the DFT code divides it among the atoms, and another division would give other shares.", "zero_of_the_shifts": "The blank only adds HfO₂ to HfO₂, which should shift nothing, yet its vacuum step lies 0.26 ± 0.05 V from that of the stack with no layer, for an unknown cause. So the zero of these shifts is unsure by about that much, and those from the blank were mostly more negative than the measured ones.", "threshold_shift_of_all_cells_V": {"mean": -0.348, "standard_error": 0.078, "cells": 126, "mean_from_the_stack_with_no_layer": -0.085}, "r2SCAN": {"vacuum_step_hafnia_less_silica_eV": 0.272, "slab_gap_eV": 3.905, "highest_filled_state_shares": {"Si": 0.0, "O": 0.96, "Hf": 0.04, "B": 0.0, "La": 0.0}, "lowest_empty_state_shares": {"Si": 0.27, "O": 0.67, "Hf": 0.04, "B": 0.01, "La": 0.01}, "threshold_shift_V": -1.52, "largest_force_left_eV_per_angstrom": 0.12, "dopants": {"B": {"effective_coordination_number": 2.88, "oxygen_bond_angstrom": 1.37, "share_of_its_oxygens_on_Si": 0.06, "share_of_its_oxygens_on_Hf": 0.75}, "La": {"effective_coordination_number": 5.37, "oxygen_bond_angstrom": 2.411, "share_of_its_oxygens_on_Si": 0.08, "share_of_its_oxygens_on_Hf": 0.75}}, "Si_O_Si_bridges": 45, "oxygens_on_one_Si": 6, "O_O_bonds": 0}, "structure_from_the_learned_potentials": {"cell_angstrom": [10.5, 10.5, 29.0], "elements": "Si O O O O O O Si O Si O O Si O Si Si O O O O O O O Si O Si Si Si O Si O O Si O Si O O O Si Si O O O O O O Si Si O O O O O O Si Si O O O O O Si Si O O O O Si O Si O Si Hf O O Hf O O Hf Hf Hf O O Hf O O Hf O O O O O O Hf Hf O O Hf O O O O O O O O Hf O O Hf O O Hf Hf O O Hf O O O O O O Hf O Hf O O O Hf O O O Hf Hf Hf Hf O O O O O Hf Hf O O O O B La O B O O O O B La B B B O O O", "tags": "11101010101011101001100101010110001111101001011000011100110100110100000121111222111222112121221211121112111222122122121122212111121221212121222211111111111111111111", "positions_angstrom": [[8.298, 3.272, 11.535], [2.251, 0.148, 11.097], [7.73, 3.555, 15.485], [4.388, 4.452, 6.213], [3.771, 9.084, 9.576], [7.135, 4.186, 6.146], [1.939, 2.429, 11.959], [8.097, 5.47, 6.521], [6.941, 2.574, 12.24], [2.338, 1.19, 5.957], [6.302, 1.335, 9.965], [5.652, 2.505, 7.59], [4.969, 8.006, 9.682], [7.495, 6.495, 14.273], [0.565, 5.798, 12.099], [0.326, 8.301, 8.582], [7.575, 6.372, 10.213], [5.387, 7.601, 8.191], [7.51, 8.94, 7.124], [6.903, 0.101, 12.211], [4.087, 6.491, 13.366], [2.685, 3.723, 7.925], [7.8, 0.941, 7.715], [0.572, 2.825, 11.133], [9.202, 10.196, 5.569], [6.091, 1.344, 11.562], [0.176, 9.542, 5.9], [3.441, 6.85, 11.953], [9.549, 5.746, 5.82], [3.084, 1.516, 11.25], [0.18, 6.148, 13.639], [5.148, 8.707, 5.929], [6.307, 1.23, 8.362], [0.181, 9.492, 7.514], [2.543, 9.165, 10.609], [0.129, 8.617, 15.95], [9.33, 8.2, 9.259], [2.141, 5.932, 11.755], [7.392, 5.071, 9.239], [5.132, 10.328, 6.185], [9.555, 2.222, 11.448], [1.743, 5.409, 5.985], [5.978, 4.854, 8.427], [4.458, 6.777, 10.657], [0.517, 6.892, 7.792], [3.441, 2.015, 9.742], [6.748, 7.974, 14.532], [0.481, 6.482, 6.218], [0.49, 7.967, 5.432], [2.345, 2.781, 5.5], [3.814, 0.568, 5.64], [6.15, 8.81, 10.444], [1.315, 8.557, 9.796], [0.282, 4.332, 11.531], [2.765, 4.144, 6.355], [6.256, 7.944, 6.86], [7.808, 3.749, 10.075], [6.084, 8.37, 13.109], [8.501, 5.274, 8.097], [4.527, 1.399, 11.988], [6.557, 0.323, 5.522], [7.849, 10.387, 6.453], [6.858, 9.02, 11.862], [8.336, 8.387, 11.74], [1.267, 0.123, 5.328], [0.913, 2.549, 9.568], [5.297, 0.058, 7.811], [2.272, 2.344, 8.67], [1.971, 1.234, 7.541], [5.749, 4.013, 7.036], [7.004, 6.656, 6.241], [8.832, 7.386, 10.546], [9.918, 2.09, 23.237], [7.325, 0.484, 19.95], [7.102, 3.907, 20.066], [0.647, 5.671, 19.446], [10.361, 7.44, 18.64], [3.52, 3.839, 23.664], [2.078, 7.338, 22.142], [4.668, 5.587, 23.23], [3.327, 0.394, 18.328], [1.616, 3.634, 15.636], [5.004, 1.864, 17.488], [9.916, 5.589, 23.246], [5.918, 5.588, 21.645], [5.96, 0.337, 23.611], [8.273, 4.303, 17.472], [1.621, 3.843, 19.872], [8.768, 7.34, 23.672], [6.027, 0.972, 15.47], [8.772, 0.346, 23.672], [2.072, 0.101, 19.967], [8.769, 3.838, 23.667], [4.667, 9.085, 23.236], [0.968, 8.968, 19.593], [0.668, 9.083, 21.66], [2.888, 8.375, 11.974], [7.063, 4.546, 14.013], [3.997, 5.779, 15.629], [0.711, 3.841, 23.61], [6.687, 7.331, 20.008], [8.138, 8.837, 14.792], [9.088, 0.164, 17.024], [3.196, 9.086, 21.848], [5.704, 7.97, 15.7], [4.264, 6.17, 18.314], [5.831, 5.505, 19.515], [8.447, 2.091, 21.848], [0.712, 0.339, 23.61], [7.333, 7.34, 22.138], [9.454, 4.902, 18.906], [3.52, 7.337, 23.663], [9.919, 9.089, 23.247], [5.996, 2.237, 19.444], [8.446, 9.092, 21.861], [3.192, 5.588, 21.847], [9.53, 7.258, 14.853], [0.674, 2.088, 21.655], [0.103, 2.215, 18.901], [9.614, 9.696, 19.313], [0.666, 5.592, 21.658], [3.199, 2.086, 21.854], [5.961, 3.844, 23.61], [9.038, 1.056, 18.809], [3.52, 0.336, 23.666], [6.0, 9.234, 19.501], [2.375, 2.238, 18.275], [4.82, 0.529, 19.669], [6.577, 5.18, 17.663], [7.334, 0.341, 22.144], [1.923, 7.258, 20.06], [8.445, 5.591, 21.857], [5.96, 7.334, 23.606], [9.034, 8.587, 17.592], [7.331, 3.841, 22.138], [4.175, 7.545, 16.875], [4.667, 2.088, 23.243], [2.399, 7.969, 16.117], [5.921, 2.094, 21.66], [4.666, 3.748, 19.389], [0.71, 7.34, 23.62], [5.921, 9.084, 21.653], [2.082, 3.837, 22.138], [2.083, 0.337, 22.139], [3.917, 0.162, 16.358], [7.171, 8.95, 17.952], [8.92, 6.66, 16.55], [8.416, 4.481, 12.575], [4.339, 5.559, 14.342], [8.192, 1.005, 15.106], [1.565, 9.581, 17.64], [1.359, 2.72, 19.08], [10.138, 4.116, 16.264], [1.502, 5.199, 17.524], [10.142, 6.706, 11.151], [5.096, 4.46, 14.008], [5.016, 0.964, 16.351], [3.804, 4.011, 17.27], [1.402, 8.742, 16.546], [0.963, 4.47, 16.572], [0.292, 3.133, 15.355], [10.254, 2.178, 14.692], [7.706, 2.412, 18.048], [4.319, 8.901, 18.408]]}, "structure_after_r2SCAN": {"cell_angstrom": [10.5, 10.5, 29.0], "elements": "Si O O O O O O Si O Si O O Si O Si Si O O O O O O O Si O Si Si Si O Si O O Si O Si O O O Si Si O O O O O O Si Si O O O O O O Si Si O O O O O Si Si O O O O Si O Si O Si Hf O O Hf O O Hf Hf Hf O O Hf O O Hf O O O O O O Hf Hf O O Hf O O O O O O O O Hf O O Hf O O Hf Hf O O Hf O O O O O O Hf O Hf O O O Hf O O O Hf Hf Hf Hf O O O O O Hf Hf O O O O B La O B O O O O B La B B B O O O", "tags": "11101010101011101001100101010110001111101001011000011100110100110100000121111222111222112121221211121112111222122122121122212111121221212121222211111111111111111111", "positions_angstrom": [[8.335, 3.19, 11.479], [2.307, 0.081, 11.187], [7.638, 3.215, 15.371], [4.388, 4.452, 6.213], [3.777, 9.034, 9.627], [7.135, 4.186, 6.146], [1.89, 2.411, 11.905], [8.097, 5.47, 6.521], [6.968, 2.505, 12.205], [2.338, 1.19, 5.957], [6.298, 1.292, 9.965], [5.652, 2.505, 7.59], [4.971, 7.951, 9.7], [7.411, 6.177, 14.157], [0.577, 5.657, 11.986], [0.326, 8.301, 8.582], [7.614, 6.326, 10.237], [5.387, 7.601, 8.191], [7.51, 8.94, 7.124], [6.825, 0.015, 12.223], [3.993, 6.282, 13.335], [2.685, 3.723, 7.925], [7.8, 0.941, 7.715], [0.534, 2.744, 11.046], [9.202, 10.196, 5.569], [6.076, 1.284, 11.565], [0.176, 9.542, 5.9], [3.416, 6.695, 11.908], [9.549, 5.746, 5.82], [3.07, 1.488, 11.264], [0.246, 5.834, 13.555], [5.148, 8.707, 5.929], [6.307, 1.23, 8.362], [0.181, 9.492, 7.514], [2.544, 9.102, 10.656], [0.138, 8.118, 15.852], [9.333, 8.172, 9.254], [2.145, 5.761, 11.593], [7.401, 5.048, 9.246], [5.132, 10.328, 6.185], [9.549, 2.102, 11.361], [1.743, 5.409, 5.985], [5.978, 4.854, 8.427], [4.472, 6.696, 10.636], [0.517, 6.892, 7.792], [3.417, 1.978, 9.746], [6.727, 7.661, 14.486], [0.481, 6.482, 6.218], [0.49, 7.967, 5.432], [2.345, 2.781, 5.5], [3.814, 0.568, 5.64], [6.167, 8.733, 10.444], [1.31, 8.587, 9.784], [0.194, 4.277, 11.262], [2.765, 4.144, 6.355], [6.256, 7.944, 6.86], [7.795, 3.695, 10.039], [6.093, 8.19, 13.082], [8.501, 5.274, 8.097], [4.521, 1.414, 11.984], [6.557, 0.323, 5.522], [7.849, 10.387, 6.453], [6.846, 8.934, 11.88], [8.355, 8.377, 11.735], [1.267, 0.123, 5.328], [0.879, 2.46, 9.493], [5.297, 0.058, 7.811], [2.272, 2.344, 8.67], [1.971, 1.234, 7.541], [5.749, 4.013, 7.036], [7.004, 6.656, 6.241], [8.859, 7.366, 10.56], [9.938, 1.555, 23.119], [7.337, -0.023, 19.827], [7.126, 3.363, 19.9], [0.673, 5.155, 19.342], [10.364, 6.926, 18.546], [3.54, 3.304, 23.546], [2.098, 6.802, 22.024], [4.688, 5.052, 23.112], [3.324, -0.143, 18.217], [1.584, 3.143, 15.469], [5.035, 1.358, 17.363], [9.936, 5.054, 23.128], [5.938, 5.053, 21.527], [5.98, -0.198, 23.494], [8.27, 3.844, 17.402], [1.661, 3.334, 19.752], [8.788, 6.805, 23.555], [5.892, 0.57, 15.241], [8.792, -0.189, 23.554], [2.096, -0.431, 19.851], [8.789, 3.303, 23.55], [4.687, 8.55, 23.118], [0.982, 8.442, 19.495], [0.688, 8.548, 21.543], [2.833, 8.212, 11.965], [7.015, 4.212, 13.882], [4.088, 5.269, 15.486], [0.731, 3.306, 23.492], [6.674, 6.806, 19.878], [8.129, 8.465, 14.816], [9.165, -0.324, 16.98], [3.216, 8.551, 21.73], [5.652, 7.603, 15.623], [4.226, 5.617, 18.214], [5.812, 4.982, 19.412], [8.467, 1.555, 21.73], [0.732, -0.196, 23.492], [7.353, 6.804, 22.021], [9.471, 4.408, 18.819], [3.54, 6.802, 23.545], [9.939, 8.554, 23.13], [5.996, 1.7, 19.312], [8.466, 8.556, 21.743], [3.212, 5.053, 21.729], [9.492, 6.84, 14.755], [0.694, 1.553, 21.537], [0.134, 1.71, 18.816], [9.632, 9.193, 19.236], [0.686, 5.057, 21.541], [3.218, 1.551, 21.736], [5.981, 3.309, 23.493], [9.072, 0.562, 18.758], [3.54, -0.2, 23.549], [6.013, 8.71, 19.383], [2.389, 1.714, 18.165], [4.828, 0.001, 19.549], [6.59, 4.75, 17.576], [7.354, -0.195, 22.026], [1.95, 6.734, 19.937], [8.465, 5.056, 21.74], [5.98, 6.799, 23.488], [9.068, 8.116, 17.504], [7.351, 3.306, 22.021], [4.171, 7.004, 16.777], [4.687, 1.552, 23.125], [2.404, 7.431, 16.018], [5.941, 1.559, 21.542], [4.678, 3.21, 19.272], [0.73, 6.805, 23.502], [5.941, 8.548, 21.536], [2.102, 3.302, 22.02], [2.103, -0.199, 22.022], [3.822, -0.256, 16.213], [7.201, 8.463, 17.843], [8.94, 6.135, 16.414], [8.486, 4.356, 12.549], [4.33, 5.225, 14.157], [8.114, 0.702, 15.255], [1.577, 9.045, 17.54], [1.388, 2.206, 18.98], [10.115, 3.55, 16.194], [1.492, 4.655, 17.4], [10.179, 6.711, 11.169], [5.066, 4.201, 13.611], [4.941, 0.51, 16.186], [3.784, 3.485, 17.174], [1.41, 8.215, 16.446], [0.941, 3.934, 16.45], [0.262, 2.64, 15.21], [10.195, 1.735, 14.504], [7.767, 1.87, 17.828], [4.339, 8.383, 18.27]]}, "run_times": ["melt and quench of 2 cells with the learned potential PET-MAD, 64 runs (164 atoms): 2,804 to 8,060 s each on 4 vCPUs (AMD EPYC, Intel Xeon).", "r²SCAN relaxation, 128 runs (164 atoms): 140 to 1,223 s each on 16 vCPUs (AMD EPYC, Intel Xeon).", "HSE06 single point, 4 runs (164 atoms): 433 to 554 s each on 16 vCPUs (AMD EPYC)."]}